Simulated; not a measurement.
{"formula": "RhZn5", "space_group": "Cmmm", "property": "optical response and colour of a metal", "method": {"name": "r²SCAN", "program": "dft", "known_error": "In our tests on 21 metals, its reflectance near 633 nm missed the measured one by 4 percentage points in the median, but by 19 to 28 in copper, TiN and AuAl₂, and in an earlier test by 38 in VN."}, "notes": ["The spectrum is that of independent particles, without local fields or spin–orbit coupling. The free electrons' damping isn't calculated, but taken as 0.1 eV. The transitions between bands are smeared by 0.1 eV, and their lifetimes, which would smooth peaks and dips, are left out.", "A reflectance is a flat surface's at normal incidence, and the colour is that of its mirror reflection in daylight. They and ε are means over polarisations. The film is free-standing and has that mean ε, and the sunlight is AM1.5G. The sphere is far smaller than the wavelength, and a value for a range is a mean over photon energy. The dip is the lowest clear local minimum from 390 to 750 nm, and its place is only rough.", "The lowest plasmon is taken as the first energy at which ε₁ rises through zero with an ε₂ under 2, or under 5 if that zero is sharp. The strongest peak of energy loss can lie far higher. Over 8 eV ε₁ often grazes zero, so the plasmon can be many eV wide, and another zero could have counted. Its energy hasn't been tested against measurement."], "values": {"unscreened_plasma_energy_of_free_electrons_eV": 6.79, "least_unscreened_plasma_energy_over_polarisations_eV": 5.87, "polarisation_of_plasmon_and_onset": "along a", "lowest_plasmon_eV": 14.13, "interband_onset_eV": null, "reflectance_percent": {"450 nm": 50, "550 nm": 50, "633 nm": 55, "650 nm": 57}, "permittivity_at_633_nm": {"ε1": -3.4, "ε2": 14}, "dip_in_reflectance": {"wavelength_nm": 450, "reflectance_percent": 50}, "interband_ε2": {"0.5 eV": 38, "0.75 eV": 51, "1 eV": 33, "1.25 eV": 19, "1.5 eV": 14, "2 eV": 14, "3 eV": 18, "5 eV": 8.6}, "plasmonic_quality_−ε1/ε2_at_633_nm": 0.24, "colour_CIELAB": {"L*": 77, "a*": 2, "b*": 0, "C*": 2}, "sunlight_absorbed_by_an_opaque_piece_percent": 33, "daylight_through_a_10_nm_film_percent": 28, "width_of_hyperbolic_range_eV": 0.0, "absorption_of_a_small_sphere_in_water_um2_per_um3": {"400 to 700 nm": 16, "700 to 1350 nm": 4.3}, "mean_interband_ε2_from_800_to_2500_nm": 32}, "structure": {"cell": {"a": 3.778, "b": 11.633, "c": 3.723}, "sites": [["Rh", "2a", 0, 0, 0], ["Zn", "2c", 0.5, 0, 0.5], ["Zn", "4i", 0, 0.3362, 0], ["Zn", "4j", 0, 0.1656, 0.5]], "relaxed_in": "r²SCAN", "starting_structure": "a calculated one from the Alexandria database"}, "ground_state": {"method": "r²SCAN", "program": "dft", "energy_above_hull_meV_per_atom": 39, "magnetic_order": "none"}, "notes_on_the_results": {"notes": ["The free electrons' plasma energy is 6.79 eV (7.9 along a, 5.9 along b and 6.4 along c). The plasmon is given for light polarised along a, where the crystal conducts best. That polarisation's ε₁ first rises through zero at 2.69 eV, but with an ε₂ of 12 that is too damped to count as a plasmon. The lowest zero that is sharp, or has little loss, is the plasmon at 14.13 eV.", "Up to 8 eV, the mean ε₂ of the transitions between bands has local peaks of 52 at 0.8 eV and 18 at 3.0 eV. For light polarised along a, the ε₂ of the transitions between bands is already over 1 at 0.3 eV, the lowest energy that is looked at, so no onset is given. A clear window, in which it stays under 1 just above the plasmon, is looked for only where the plasmon lies under 5 eV.", "At 633 nm, depending on the polarisation, it reflects 56% along a, 55% along b and 53% along c, a contrast of 3 points.", "The absorption of a small sphere of it in water has no strong, clear peak between 0.5 and 5 eV, but rises to 58 μm² per μm³ by 5 eV. The sphere's plasmon needs ε₁ near −3.5 and a small ε₂.", "From 2.17 eV to 3.04 eV, ε₁ is negative for one polarisation and positive for another. But to count as hyperbolic it has to be larger in size than ε₂ in both, and no such range is 0.05 eV wide. Within that stretch it comes nearest at 2.85 eV, where ε is 0.88 + 15i along a, 1.8 + 19i along b and −1.9 + 19i along c.", "The remaining notes are on the crystal's structure and ground state.", "Another structure of this formula, one from Alexandria in space group Immm, lies 9 meV per atom below the crystal."]}, "run_times": {"this_property": ["r²SCAN single point with independent-particle optics (6 atoms, 756 k-points, 378-point k-mesh for the optics, 72 bands, k·p interpolation between the k-points): 71 s on 4 vCPUs (Intel Xeon)."]}}